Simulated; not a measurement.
{"formula": "Tb(OH)3", "space_group": "P6_3/m", "property": "band gap under pressure", "method": {"name": "r²SCAN, from cells of slightly less and more volume with the shape and atoms relaxed, at 0 K", "program": "our DFT code", "known_error": "In our tests of r²SCAN on nine mostly stiff crystals without moments, the gap's dE/d ln V was on average 1.0 eV from the measured one and its dE/dP 7 meV per GPa, though a soft crystal's error per GPa can be many times that; none of those tests used our PAW files with 4f in the core."}, "notes": ["With 4f held in the core, the band edges are those of the other electrons, and the real crystal may have a 4f level between them.", "The remaining notes are on the crystal's structure and ground state.", "Tb is calculated as trivalent, with its 4f electrons held in the core, so their moment and levels are left out. Its PAW file is pslibrary's, regenerated with an added f projector that was set by agreement with VASP.", "Tb's filled 4f level can really lie above the anions' bands, and narrow the gap greatly.", "The gap in r²SCAN is usually too narrow, unless a real 4f level lies inside it."], "values": {"gap_slope_with_pressure_meV_per_GPa": 33.1, "gap_slope_with_log_volume_eV": -2.72, "least_direct_gap_slope_with_log_volume_eV": -2.72, "hydrostatic_bulk_modulus_GPa": 82.0}, "structure": {"cell": {"a": 6.28, "c": 3.556}, "sites": [["Tb", "2c", "1/3", "2/3", 0.25], ["O", "6h", 0.3951, 0.0834, 0.25], ["H", "6h", 0.2761, 0.1373, 0.25]], "relaxed_in": "r²SCAN", "starting_structure": "a measured one from the Crystallography Open Database"}, "ground_state": {"method": "r²SCAN", "program": "our DFT code", "energy_above_hull_meV_per_atom": 0, "band_gap_eV": 4.35, "magnetic_order_without_4f_moments": "none"}, "notes_on_the_results": {"notes": ["With 2% less and more volume (steps of 0.02 in ln V), and the shape and atoms relaxed, the pressure changes by +1.72 and −1.56 GPa, which is a bulk modulus of 82.0 GPa. Each 1% of volume changes a by 0.43% and c by 0.14%.", "The r²SCAN gap changes by +56 meV when squeezed and by −53 meV when stretched, so dE/d ln V is −2.72 eV and dE/dP is 33.1 meV per GPa.", "The gap stays direct, so the least direct gap has nearly the same slope.", "The remaining notes are on the crystal's structure and ground state.", "Only estimates put some other structures of this formula higher, so one may still be lower. They rest partly on stored DFT results in VASP's r²SCAN, shifted by a fit to the scale of our DFT code's r²SCAN, and partly on a structure that a learned potential relaxed, and DFT didn't."]}, "run_times": {"this_property": ["Our DFT code, r²SCAN relaxation in a fixed cell, 5 runs (14 atoms, 396 k-points): from 6 s (1 step) to 11 s (5 steps) on 16 vCPUs (AMD EPYC), summing to 41 s.", "Our DFT code, r²SCAN single point with band energies, 3 runs (14 atoms, 112 k-points, bands at 53 k-points): 8 to 9 s each on 4 vCPUs (AMD EPYC), summing to 25 s.", "Together these used 13 vCPU-minutes."]}}